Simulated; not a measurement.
{"formula": "Y4RuIr", "space_group": "P2_1/c", "property": "Mössbauer parameters", "of": {"nucleus": "193Ir"}, "method": {"name": "r²SCAN", "program": "dft", "known_error": "These runs use's own PAW data, which differ from the ground state's."}, "notes": ["Spin–orbit coupling is left out, which can move the gradients at and beside Ir. In our tests it moved some heavy elements' by next to nothing, and Bi's in Bi₂Se₃ by over half."], "caution": "The crystal's structure or ground state is in some doubt; see the notes after the results.", "structure": {"cell": {"a": 6.813, "b": 6.811, "c": 6.811, "beta": 90.45}, "sites": [["Y", "4e", 0.1635, 0.1658, 0.6674], ["Y", "4e", 0.3323, 0.6651, 0.6638], ["Ru", "2a", 0, 0, 0], ["Ir", "2d", 0.5, 0, 0.5]], "relaxed_in": "r²SCAN", "starting_structure": "a calculated one from the Alexandria database"}, "values": {"sites": {"Ir": {"isomer_shift_mm_per_s": 3.11, "quadrupole_splitting_mm_per_s": -2.47, "Vzz_1e21_V_per_m2": -16.0, "asymmetry": 0.14, "Vzz_axis": "at 63° to its shortest bond (to Y)"}}}, "ground_state": {"method": "r²SCAN", "program": "dft", "energy_above_hull_meV_per_atom": 60, "magnetic_order": "none"}, "notes_on_the_results": {"notes": ["The parameters are for atoms at rest. Velocities are for the γ ray of 73 keV. The splitting has the sign of eQVzz, for the ground level's tabulated quadrupole moment Q of +751 mb (Stone, IAEA, INDC(NDS)-0833, 2021).", "By Löwdin's projections in the DFT code, Ir's d orbitals hold 8.24 electrons, and dxy + dx²−y² − (dxz + dyz)/2 − dz² is −0.05, with z along the axis of Vzz. These counts move charge from anions to cations, so they compare only between sites with like neighbours, and to about 0.03 electron. A positive imbalance makes Vzz more positive, but uneven p orbitals, which aren't counted, often outweigh it.", "The isomer shift is against Ir metal, from the density at the nucleus by a straight line that is fitted to the measured shifts of 7 sites. So few sites make the known error itself unsure, and five of them are complex ions, which we calculated in salts of our own choice.", "The remaining notes are on the crystal's structure and ground state.", "Another structure of this formula, one from Alexandria in space group C2/c, lies 50 meV per atom below the crystal."]}, "run_times": {"this_property": ["r²SCAN single point with electric field gradients (12 atoms, 588 k-points): 2.7 min on 4 vCPUs (Intel Xeon).", "r²SCAN single point with electric field gradients on a coarser k-mesh as a check (12 atoms, 288 k-points): 95 s on 4 vCPUs (Intel Xeon).", "r²SCAN single point (12 atoms, 288 k-points): 40 s on 16 vCPUs (Intel Xeon).", "Together these used 28 vCPU-minutes."]}}